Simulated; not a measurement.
{"title": "SiCl₂(g) → SiCl₂*, at the two atoms of one dimer (bare Ge and bare Ge) on otherwise H-covered Ge(001)-2×1", "sort": "addition to dangling bonds", "process": "epitaxy on Ge from the vapour, or its doping, pretreatment or contamination", "equation": "SiCl₂(g) → SiCl₂*", "surface": "H-covered Ge(001)-2×1: rows of dimers, eight to a cell. Each dangling bond bears H, except at the reacting site. The site is the two atoms of one dimer (Ge and Ge), which are bare. What it costs to uncover a site isn't counted. In the equation, * marks a group on the surface.", "molecules": ["dichlorosilylene"], "series": [{"series": "addition to dangling bonds, as the crystal changes (reaction: SiCl₂(g) → SiCl₂*; face: (001)-2×1; cover of the other sites: H; site: the two atoms of one dimer)", "what_changes": "the crystal", "here": "Ge, at the two atoms of one dimer (bare Ge and bare Ge)"}, {"series": "addition to dangling bonds, as the reaction changes (crystal: Ge; face: (001)-2×1; cover of the other sites: H; at the two atoms of one dimer (bare Ge and bare Ge))", "what_changes": "the reaction", "here": "SiCl₂(g) → SiCl₂*"}, {"series": "addition to dangling bonds, as the cover of the other sites changes (reaction: SiCl₂(g) → SiCl₂*; crystal: Ge; face: (001)-2×1; at the two atoms of one dimer (bare Ge and bare Ge))", "what_changes": "the cover of the other sites", "here": "H"}, {"series": "addition to dangling bonds, as the face changes (reaction: SiCl₂(g) → SiCl₂*; crystal: Ge; cover of the other sites: H)", "what_changes": "the face", "here": "(001)-2×1, at the two atoms of one dimer (bare Ge and bare Ge)"}], "method": {"slab": "The slab has 7 atomic layers, and was built at the bulk's r²SCAN+rVV10 lattice constants. Its lowest two layers are held, as is the underside's ending of H. The top's reconstruction and cover were chosen, and weren't tested against others. For this record DFT relaxed all but the 64 held atoms of the slab's 158 (Ge₁₁₂H₄₆), in a periodic cell of 16.00 by 16.00 Å at 90° (2.56 nm²) that is 27.5 Å high.", "dft": "Plane-wave PAW DFT in our DFT code, with a cutoff of 510 eV (around which the plane waves fade out), the single k-point (0.25, 0.25), Gaussian smearing of 0.02 eV and a dipole correction. Each gas is one molecule in a box, at the same cutoff. Structures were converged on r²SCAN+rVV10's own forces, to 0.03 eV/Å unless a doubt says otherwise, by our optimiser, in which a learned potential only chooses the next point. Each energy is then a single point with a search for lower electronic states, magnetic ones included. The values in HSE06-D3(BJ), rev-vdW-DF2 and RPBE are such single points on r²SCAN+rVV10's structures, and not those methods' own minima or saddles. RPBE has no dispersion term, so can put a state that dispersion binds, as it does a large adsorbed molecule, far too high.", "search": "Paths were searched with the potential PET-MAD (PET-MAD-S 1.6, learned from r²SCAN without spin), with D3(BJ) added. From 1 choice of reacting atoms it relaxed 95 poses with the bonds half made, tried to climb from 1 of them to saddles, and drove the bonds from 10 other starts, and found 6 paths, repeats included. One of the lowest paths was then tried in DFT. A lower path, or another reaction altogether, may exist. Any barrier between the gas and the path's start wasn't searched for in DFT.", "clusters": "A value “on a cluster” is the slab's in HSE06-D3(BJ), plus the named method's less HSE06-D3(BJ)'s on H12Cl2Ge9Si, which is cut from each structure around the reacting atoms, with H on its 12 cut bonds. A gas is its own cluster. Those runs are our DFT code's, all-electron and scalar-relativistic, with the functionals in x2c-TZVPPall with added diffuse functions, and with no counterpoise correction. Whatever the cluster leaves out, such as most of a molecule's binding by dispersion, stays the hybrid's. As a test of the cut, the change from r²SCAN+rVV10 to HSE06-D3(BJ) in the reaction energy differs by 0.03 eV between cluster and slab, or 1% of that value.", "zero_point_terms": "They are harmonic, from the vibrations of 9 atoms at and around the reacting bonds, with all the others held. Each is for r²SCAN+rVV10's own states, and needn't suit a method whose value is between others."}, "known_errors": ["This sort of step missed our check against measurements. Against the measured activation energy of acetylene's sticking on Si(001), with zero-point terms added and the lowest of our mechanisms, r²SCAN+rVV10 was 0.50 eV too low (311% of its size). On the same structures the error was 0.48 eV (302%) in HSE06-D3(BJ), 0.41 eV (255%) in rev-vdW-DF2, 0.01 eV (6%) in RPBE. An apparent activation energy of sticking is only a rough measure of the saddle's energy from the gas.", "In 94 random steps of this kind, a second search with two to four times the tries found a path more than 0.1 eV lower, or one with no barrier, in 6, where barriers averaged 1.0 eV. Six slower ones hadn't ended, and neither search can find a mechanism that wasn't among its routes.", "On our structures, mostly of non-metals, VASP's single points repeated 133 of r²SCAN+rVV10's barriers to 0.008 eV on average (1% of their mean size), and 159 reaction energies to 0.012 eV (1%). A finer k-mesh moved such values by under 0.01 eV on average (under 1%), and by 0.17 eV at most.", "Energies are electronic ones, extrapolated to no smearing, with no zero-point, thermal or entropy terms and no spin–orbit coupling. They hold for this slab and coverage, and the slab's size wasn't varied for this case."], "reacting_bonds": {"site_and_mechanism": "the Si atom bridges the two sites", "bonds_to_form": ["Si159–Ge11", "Si159–Ge12"]}, "outcome": "No barrier was found along this path. DFT followed it downhill to the reacted state. It starts 0.22 eV below the reactants apart, with the gas's nearest atom 3.7 Å from one of the surface's. The gas can also stay whole, as the adsorbed complex, and the barrier from that is unknown.", "values": [{"quantity": "barrier from the path's start to its end", "definition": "No saddle was found, in r²SCAN+rVV10. The other methods didn't test that.", "eV": {"r²SCAN+rVV10": 0.0}}, {"quantity": "adsorption energy, with a bond of the step's already formed", "definition": "The energy of the adsorbed complex less that of the reactants apart. In that state Ge11–Si159 formed already, so the step has begun. Only places near the reacting sites were searched.", "eV": {"r²SCAN+rVV10": -1.42, "HSE06-D3(BJ)": -1.53, "rev-vdW-DF2": -1.15, "RPBE": -0.44, "ωB97M-V on a cluster": -1.25}, "agreement": "The slab's 3 methods with dispersion agree on the sign, and span 0.38 eV, or 27% of r²SCAN+rVV10's value. RPBE, without dispersion, has the same sign as r²SCAN+rVV10.", "zero_point_term_to_add_eV": {"r²SCAN+rVV10": 0.04}}, {"quantity": "reaction energy", "definition": "The energy of the path's end less that of the reactants apart. It's negative where the step releases energy. The product is the minimum in which this path ends, and may not be the lowest.", "eV": {"r²SCAN+rVV10": -2.4, "HSE06-D3(BJ)": -2.42, "rev-vdW-DF2": -1.8, "RPBE": -1.27, "ωB97M-V on a cluster": -2.07}, "agreement": "The slab's 3 methods with dispersion agree on the sign, and span 0.62 eV, or 26% of r²SCAN+rVV10's value. RPBE, without dispersion, has the same sign as r²SCAN+rVV10.", "zero_point_term_to_add_eV": {"r²SCAN+rVV10": 0.06}}], "states": {"about": "All of these are r²SCAN+rVV10's, unless a key names another method. An atom's number is its place in the cell, and a bonded neighbour is any atom within about 1.3 times the sum of the covalent radii, which at a saddle can be a mere contact. Energies count from the surface before the step, with any arriving gas far away. Bader's charges are left out where their basins were doubtful, and on a slab with covalent bonds between like atoms, where their signs can mislead. Löwdin's are on another scale, and are too positive by the electrons that their orbitals miss, as their mean shows. A slab's gap and edges are those of the whole thin slab at its k-points, surface states and underside included, so they aren't the material's own. Those points omit Γ, so they can overstate even the slab's gap, and serve only to compare states. Where a molecule has no bound empty level, its LUMO is a state of its box. The dipole is the whole cell's, and is positive where its positive end is on top.", "in_order": [{"state": "the surface before the step", "is": "a minimum", "bonded_neighbours_Å": {"Ge11": "Ge23 2.43, Ge27 2.44, Ge12 2.50", "Ge12": "Ge11 2.50, Ge28 2.52, Ge24 2.52"}, "loewdin_charges_e": {"Ge11": 0.21, "Ge12": -0.1, "mean of all atoms": 0.03}, "gap_eV": {"r²SCAN+rVV10": 1.12, "HSE06-D3(BJ)": 1.5}, "band_edges_from_the_vacuum_eV": {"r²SCAN+rVV10": {"highest_filled": -5.08, "lowest_empty": -3.97}, "HSE06-D3(BJ)": {"highest_filled": -5.24, "lowest_empty": -3.74}}, "dipole_e_Å": 0.15}, {"state": "the arriving gas", "is": "a molecule of SiCl₂", "bonded_neighbours_Å": {"Si159": "Cl160 2.08, Cl161 2.08"}, "loewdin_charges_e": {"Si159": 0.6, "mean of all atoms": 0.06}, "homo_lumo_gap_eV": {"r²SCAN+rVV10": 3.3, "HSE06-D3(BJ)": 4.12}}, {"state": "the adsorbed complex", "is": "a minimum off the path, the lowest that was found with the gas whole, which may lie at another site", "energy_eV": -1.42, "lengths_Å": {"Si159–Ge11": 2.33, "Si159–Ge27": 3.56}, "bonded_neighbours_Å": {"Ge11": "Si159 2.33, Ge27 2.49, Ge23 2.49, Ge12 2.63", "Ge27": "Ge15 2.45, Ge43 2.45, Ge42 2.48, Ge11 2.49", "Si159": "Cl161 2.04, Cl160 2.04, Ge11 2.33"}, "loewdin_charges_e": {"Ge11": -0.05, "Ge27": 0.01, "Si159": 0.79, "mean of all atoms": 0.03}, "gap_eV": {"r²SCAN+rVV10": 0.96, "HSE06-D3(BJ)": 1.33}, "dipole_e_Å": 0.29}, {"state": "the path's start", "is": "no minimum, but the point from which DFT's free relaxation began, as the potential's search placed it", "energy_eV": -0.22, "lengths_Å": {"Si159–Ge11": 4.43, "Si159–Ge12": 4.07}}, {"state": "the path's end", "is": "a minimum", "energy_eV": -2.4, "lengths_Å": {"Si159–Ge11": 2.35, "Si159–Ge12": 2.35}, "bonded_neighbours_Å": {"Ge11": "Si159 2.35, Ge23 2.44, Ge27 2.44, Ge12 2.63", "Ge12": "Si159 2.35, Ge28 2.44, Ge24 2.44, Ge11 2.63", "Si159": "Cl161 2.06, Cl160 2.06, Ge11 2.35, Ge12 2.35"}, "loewdin_charges_e": {"Ge11": -0.09, "Ge12": -0.09, "Si159": 0.74, "mean of all atoms": 0.03}, "gap_eV": {"r²SCAN+rVV10": 1.78, "HSE06-D3(BJ)": 2.15}, "dipole_e_Å": 0.0}]}, "structures": {"about": "Positions in Å of the reacting groups and the atoms that hold them, with the vacuum along +z. The slab is periodic in its plane, so two bonded atoms may be printed a cell apart. The minima and saddles are r²SCAN+rVV10's.", "the path's start": "Ge11 9.07 8.00 14.98; Ge12 11.45 8.01 15.76; Ge23 8.08 5.96 14.09; Ge24 11.89 6.10 14.16; Ge27 8.08 10.04 14.09; Ge28 11.89 9.91 14.15; Si159 9.59 8.07 19.38; Cl160 10.85 7.50 20.95; Cl161 9.32 10.09 19.80", "the path's end": "Ge11 8.68 8.00 15.27; Ge12 11.31 8.00 15.27; Ge23 8.11 5.96 14.07; Ge24 11.89 5.96 14.07; Ge27 8.11 10.04 14.07; Ge28 11.89 10.05 14.07; Si159 10.00 8.00 17.22; Cl160 10.00 6.32 18.41; Cl161 10.00 9.68 18.40"}, "run_times": ["relaxations with the learned potential PET-MAD and D3(BJ) (158 atoms): 27 s on 8 vCPUs (Intel Xeon).", "search for the step's paths with the learned potential PET-MAD and D3(BJ) (161 atoms): 1,572 s on 16 vCPUs (AMD EPYC).", "r²SCAN+rVV10 relaxation in our DFT code, with the learned potential PET-MAD choosing the steps, 3 runs (158 to 161 atoms): 108 to 565 s each on 16 vCPUs (AMD EPYC).", "r²SCAN+rVV10 single point in our DFT code, with a search for lower electronic states, 5 runs (158 to 161 atoms): 219 to 1,145 s each on 16 vCPUs (AMD EPYC, Intel Xeon).", "r²SCAN+rVV10 relaxation of a molecule in our DFT code, with the learned potential PET-MAD choosing the steps (3 atoms): 15 s on 8 vCPUs (AMD EPYC).", "r²SCAN+rVV10 single point of a molecule in our DFT code, with a search for lower electronic states (3 atoms): 24 s on 8 vCPUs (AMD EPYC).", "r²SCAN+rVV10 search for saddles and their ends in our DFT code, with the learned potential PET-MAD choosing the steps (161 atoms): 421 s on 16 vCPUs (AMD EPYC).", "rev-vdW-DF2 single point of a molecule in our DFT code, with a search for lower electronic states (3 atoms): 11 s on 8 vCPUs (AMD EPYC).", "RPBE single point of a molecule in our DFT code, with a search for lower electronic states (3 atoms): 6 s on 8 vCPUs (AMD EPYC).", "HSE06-D3(BJ) single point of a molecule in our DFT code, with a search for lower electronic states (3 atoms): 16 s on 8 vCPUs (AMD EPYC).", "rev-vdW-DF2 single point in our DFT code, with a search for lower electronic states (158 atoms): 143 s on 16 vCPUs (AMD EPYC).", "RPBE single point in our DFT code, with a search for lower electronic states (158 atoms): 138 s on 16 vCPUs (AMD EPYC).", "HSE06-D3(BJ) single point in our DFT code, with a search for lower electronic states (158 atoms): 40 s on one H200.", "rev-vdW-DF2 single points on 2 structures in our DFT code, with a search for lower electronic states (161 atoms): 341 s on 16 vCPUs (AMD EPYC).", "RPBE single points on 2 structures in our DFT code, with a search for lower electronic states (161 atoms): 352 s on 16 vCPUs (AMD EPYC).", "a run of our DFT code that needed more memory (161 atoms): 865 s on 16 vCPUs (AMD EPYC).", "HSE06-D3(BJ) single points on 2 structures in our DFT code, with a search for lower electronic states (161 atoms): 4,373 s on 32 vCPUs (AMD EPYC 9755).", "r²SCAN+rVV10 force constants by finite differences in our DFT code, 3 runs (158 to 161 atoms): 803 to 4,145 s each on 16 vCPUs (AMD EPYC, Intel Xeon).", "r²SCAN+rVV10 force constants by finite differences in our DFT code (3 atoms): 42 s on 8 vCPUs (AMD EPYC).", "single points of a molecule or a capped cluster in HSE06-D3(BJ), ωB97M-V, r²SCAN+rVV10, in a triple-zeta basis, in our DFT code, 2 runs (3 to 21 atoms): 6 to 26 s each on 8 vCPUs (AMD EPYC).", "single points of a molecule or a capped cluster in HSE06-D3(BJ), ωB97M-V, r²SCAN+rVV10, in a triple-zeta basis, in our DFT code, 2 runs (24 atoms): 45 to 60 s each on 16 vCPUs (AMD EPYC, Intel Xeon)."]}